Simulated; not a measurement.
{"formula": "MgZn2Fe3O8", "space_group": "R-3m", "property": "band gap", "method": {"name": "HSE06, without phonons or spin–orbit coupling", "program": "dft", "known_error": "In our tests HSE06 left no gap in two magnets that are measured to have one of about 1 eV or more."}, "notes": ["The calculation keeps the crystal's symmetry, so it could miss a gap that needs orbitals or charges to order, or atoms to pair.", "The remaining notes are on the crystal's structure and ground state.", "r²SCAN+U can choose the wrong magnetic order, or give one to a crystal that really has none."], "caution": "The crystal's structure or ground state is in some doubt; see the notes after the results.", "values": {"band_gap_eV": 0.0, "sizes_of_the_largest_moments_within_atomic_spheres_μB": {"Fe": 3.91, "O": 0.26}}, "structure": {"cell": {"a": 5.941, "c": 14.58}, "sites": [["Mg", "3a", 0, 0, 0], ["Zn", "6c", 0, 0, 0.3797], ["Fe", "9d", 0.5, 0, 0.5], ["O", "6c", 0, 0, 0.2429], ["O", "18h", 0.1534, 0.8466, 0.0907]], "relaxed_in": "r²SCAN+U (U = 2.5 eV on Fe)", "starting_structure": "a guess, made by putting other elements into another crystal's structure, and relaxing or resizing it with learned potentials"}, "ground_state": {"method": "r²SCAN+U", "program": "dft", "energy_above_hull_meV_per_atom": 26, "band_gap_eV": 0.0, "magnetic_order": "antiferromagnetic"}, "notes_on_the_results": {"notes": ["The remaining notes are on the crystal's structure and ground state.", "The ground state's Fermi level lies about 0.2 eV below a gap of about 1.5 eV, with 2 holes between them for every 28 atoms.", "The crystal comes out as a metal with its U, which suits insulators: a U favours moments, and an order of charges or orbitals that would open a gap can be missed."]}, "run_times": {"this_property": ["HSE06 single point with band energies (28 atoms, 64 k-points, bands at 6 k-points, spin-polarised): 2.5 min on 16 vCPUs (AMD EPYC).", "HSE06 single point with band energies (28 atoms, 64 k-points, bands at 6 k-points, spin-polarised): 88 s on 32 vCPUs (AMD EPYC).", "PBEsol+U single point, 2 runs (28 atoms, 16 k-points, spin-polarised): 11 s each on 4 vCPUs (AMD EPYC).", "PBEsol+U search for the lowest filling of the orbitals (28 atoms, 16 k-points, spin-polarised, light settings): 9 s on 4 vCPUs (AMD EPYC).", "Together these used 88 vCPU-minutes."]}}